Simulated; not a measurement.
{"formula": "Li2BaMnV2O8", "space_group": "P-3", "property": "infrared spectrum", "method": {"name": "r²SCAN+U (U = 1.7 eV on Mn and 1 eV on V), from the harmonic vibrations at Γ and the Born charges, with those charges from Berry phases, and with the electronic permittivity in HSE06", "program": "dft", "known_error": "In our tests of r²SCAN on 200 measured infrared and Raman lines of 41 crystals, half of the frequencies were within 1.6% and nine in ten within 7%, soft ones worst, but no intensity was compared with a measurement; none of those tests was on a magnet."}, "notes": ["In our tests HSE06's electronic permittivity was 5% below the measured one in MnO, and 7 to 25% below PBEsol+U's in four oxides.", "By symmetry, the optical modes are 6Ag + 6Eg, seen in Raman spectra alone; and 7Au + 7Eu, seen in infrared spectra alone.", "Only a few kinds of bond are examined in naming a mode's motion, so it may also stretch others.", "The magnetic order has less symmetry than the atoms, and the modes are averaged over its domains, so any splitting that it causes is left out.", "The lines are at their harmonic, transverse frequencies. Stability away from Γ wasn't calculated. Intensities are areas, averaged over directions and for a mole of the formula as it's written. A relative one has the largest as 100, and is null where symmetry forbids the line. Brackets give the direction of the field that is absorbed. Only the main shares of the kinetic energy are given.", "The remaining notes are on the crystal's structure and ground state.", "In our tests on oxides of divalent Mn or Ni, the gap in r²SCAN with a U was mostly too narrow, by up to 1.8 eV.", "r²SCAN+U can choose the wrong magnetic order, or give one to a crystal that really has none."], "caution": "The crystal's structure or ground state is in some doubt; see the notes after the results.", "structure": {"cell": {"a": 5.264, "c": 7.277}, "sites": [["Li", "2d", "1/3", "2/3", 0.261], ["Ba", "1a", 0, 0, 0], ["Mn", "1b", 0, 0, 0.5], ["V", "2d", "1/3", "2/3", 0.7528], ["O", "2d", "1/3", "2/3", 0.9855], ["O", "6g", 0.0353, 0.3397, 0.6847]], "relaxed_in": "r²SCAN+U (U = 1.7 eV on Mn and 1 eV on V)", "starting_structure": "a measured one from the Crystallography Open Database"}, "values": {"infrared_active_lines": 14, "strongest_line_cm-1": 784, "its_intensity_km_per_mol": 4531, "total_intensity_km_per_mol": 9474, "highest_polar_longitudinal_frequency_cm-1": 936, "lines": [{"frequency_cm-1": 94, "symmetry": "Eu (⊥ c)", "relative_intensity": 3, "raman_active": false, "kinetic_energy": "Ba 65%, O 16%"}, {"frequency_cm-1": 130, "symmetry": "Eg", "relative_intensity": null, "raman_active": true, "kinetic_energy": "O 61%, V 35%", "motion": "shifts VO₄ groups"}, {"frequency_cm-1": 140, "symmetry": "Au (∥ c)", "relative_intensity": 3, "raman_active": false, "kinetic_energy": "Ba 65%, O 20%"}, {"frequency_cm-1": 161, "symmetry": "Eu (⊥ c)", "relative_intensity": 2, "raman_active": false, "kinetic_energy": "O 82%, Mn 15%", "motion": "turns VO₄ groups"}, {"frequency_cm-1": 174, "symmetry": "Ag", "relative_intensity": null, "raman_active": true, "kinetic_energy": "V 56%, O 39%", "motion": "shifts VO₄ groups"}, {"frequency_cm-1": 199, "symmetry": "Eu (⊥ c)", "relative_intensity": 14, "raman_active": false, "kinetic_energy": "Mn 57%, O 33%"}, {"frequency_cm-1": 200, "symmetry": "Eg", "relative_intensity": null, "raman_active": true, "kinetic_energy": "O 88%", "motion": "turns VO₄ groups"}, {"frequency_cm-1": 221, "symmetry": "Au (∥ c)", "relative_intensity": 5, "raman_active": false, "kinetic_energy": "Mn 72%, O 19%"}, {"frequency_cm-1": 285, "symmetry": "Ag", "relative_intensity": null, "raman_active": true, "kinetic_energy": "Li 67%, O 33%"}, {"frequency_cm-1": 288, "symmetry": "Au (∥ c)", "relative_intensity": 2, "raman_active": false, "kinetic_energy": "O 63%, Li 23%"}, {"frequency_cm-1": 331, "symmetry": "Ag", "relative_intensity": null, "raman_active": true, "kinetic_energy": "O 92%", "motion": "turns VO₄ groups"}, {"frequency_cm-1": 335, "symmetry": "Au (∥ c)", "relative_intensity": 8, "raman_active": false, "kinetic_energy": "Li 71%, O 22%"}, {"frequency_cm-1": 342, "symmetry": "Eu (⊥ c)", "relative_intensity": 3, "raman_active": false, "kinetic_energy": "O 88%", "motion": "bends VO₄ groups"}, {"frequency_cm-1": 354, "symmetry": "Eg", "relative_intensity": null, "raman_active": true, "kinetic_energy": "O 88%", "motion": "bends VO₄ groups"}, {"frequency_cm-1": 383, "symmetry": "Au (∥ c)", "relative_intensity": 9, "raman_active": false, "kinetic_energy": "O 77%, V 17%", "motion": "bends VO₄ groups"}, {"frequency_cm-1": 398, "symmetry": "Eu (⊥ c)", "relative_intensity": 0, "raman_active": false, "kinetic_energy": "O 64%, V 20%, Li 15%", "motion": "bends VO₄ groups"}, {"frequency_cm-1": 403, "symmetry": "Ag", "relative_intensity": null, "raman_active": true, "kinetic_energy": "O 69%, Li 26%", "motion": "bends VO₄ groups"}, {"frequency_cm-1": 409, "symmetry": "Eg", "relative_intensity": null, "raman_active": true, "kinetic_energy": "O 82%", "motion": "bends VO₄ groups"}, {"frequency_cm-1": 459, "symmetry": "Eu (⊥ c)", "relative_intensity": 25, "raman_active": false, "kinetic_energy": "Li 75%, O 24%"}, {"frequency_cm-1": 459, "symmetry": "Eg", "relative_intensity": null, "raman_active": true, "kinetic_energy": "Li 81%, O 18%"}, {"frequency_cm-1": 777, "symmetry": "Eg", "relative_intensity": null, "raman_active": true, "kinetic_energy": "O 63%, V 37%", "motion": "stretches V–O antisymmetrically"}, {"frequency_cm-1": 784, "symmetry": "Eu (⊥ c)", "relative_intensity": 100, "raman_active": false, "kinetic_energy": "O 64%, V 35%", "motion": "stretches V–O antisymmetrically"}, {"frequency_cm-1": 807, "symmetry": "Au (∥ c)", "relative_intensity": 17, "raman_active": false, "kinetic_energy": "O 85%", "motion": "stretches V–O"}, {"frequency_cm-1": 826, "symmetry": "Ag", "relative_intensity": null, "raman_active": true, "kinetic_energy": "O 95%", "motion": "stretches V–O"}, {"frequency_cm-1": 871, "symmetry": "Au (∥ c)", "relative_intensity": 19, "raman_active": false, "kinetic_energy": "O 85%", "motion": "stretches V–O"}, {"frequency_cm-1": 881, "symmetry": "Ag", "relative_intensity": null, "raman_active": true, "kinetic_energy": "O 72%, V 28%", "motion": "stretches V–O antisymmetrically"}]}, "ground_state": {"method": "r²SCAN+U", "program": "dft", "energy_above_hull_meV_per_atom": 0, "magnetic_order": "antiferromagnetic", "kind_of_order_is_decided_in_this_method": false}, "notes_on_the_results": {"notes": ["The Born charges, as means over directions and each element's atoms, are 1.16 for Li, 2.72 for Ba, 2.74 for Mn, 3.45 for V and −1.84 for O. A line's dipole needn't follow from the mean Born charges, since their principal values run from −3.31 to −1.08 for O.", "The remaining notes are on the crystal's structure and ground state.", "The magnetic order is undecided, since the lowest states are too close to rank with confidence.", "The gap depends on the order: in r²SCAN+U and on the same k-points, another state, with a net moment of 5.0 μB per formula unit, has a gap that is 0.14 eV narrower."]}, "run_times": {"this_property": ["r²SCAN+U finite-difference Γ-point phonons with their ground state (28 atoms, 45 k-points, spin-polarised): 6.4 min on 16 vCPUs (AMD EPYC).", "r²SCAN+U single point with Berry-phase polarisation, 43 runs (28 atoms, 96 k-points, spin-polarised): 18 to 71 s each on 16 vCPUs, summing to 35 min.", "HSE06 single point (28 atoms, 12 k-points, spin-polarised): 39 s on 16 vCPUs (AMD EPYC).", "HSE06 DFPT permittivity and Born charges with their ground state (28 atoms, 12 k-points, further k-points of its own for the field's response, spin-polarised): 6.5 min on 32 vCPUs (AMD EPYC).", "Together these used 15 vCPU-hours."]}}